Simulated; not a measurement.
{"formula": "Rb3YAc2O6", "space_group": "C2/m", "property": "spin–orbit splittings at the band edges", "method": {"name": "r²SCAN with spin–orbit coupling", "program": "dft", "known_error": "In our tests on 11 semiconductors with no atom heavier than tellurium, r²SCAN's split-off energies were typically 5% under the measured ones (in Carrier and Wei, arXiv:cond-mat/0403409), while its gaps are usually too narrow, and its spin splittings have had only one test against measurement (Sakano et al., arXiv:1205.3005)."}, "notes": ["The bands, and so the gap, were made self-consistent with spin–orbit coupling, with no atom moved.", "The crystal has an inversion, which with time reversal keeps every level twofold, so no band's spins are split.", "Coordinates of k are in the reciprocal axes of the conventional cell.", "The remaining notes are on the crystal's structure and ground state.", "The gap in r²SCAN is typically 20 to 30% too narrow, by our tests.", "With spin–orbit coupling a gap in r²SCAN is usually too narrow, so it needn't be nearer the real one than the gap without."], "values": {"r²SCAN_gap_without_the_coupling_eV": 3.65, "r²SCAN_gap_with_the_coupling_eV": 3.45, "valence_top_at": "zone-boundary point k = (0, 1, 0)", "conduction_bottom_at": "Γ", "valence_spin_splitting_meV": 0, "valence_spin_splitting_coefficient_α_eV_Å": 0, "conduction_spin_splitting_meV": 0, "conduction_spin_splitting_coefficient_α_eV_Å": 0}, "structure": {"cell": {"a": 6.478, "b": 11.225, "c": 6.904, "beta": 108.12}, "sites": [["Rb", "2a", 0, 0, 0], ["Rb", "4g", 0, 0.3386, 0], ["Y", "2d", 0, 0.5, 0.5], ["Ac", "4h", 0, 0.1669, 0.5], ["O", "4i", 0.2498, 0, 0.6825], ["O", "8j", 0.2159, 0.3448, 0.6828]], "relaxed_in": "r²SCAN", "starting_structure": "a calculated one from the Alexandria database"}, "ground_state": {"method": "r²SCAN", "program": "dft", "energy_above_hull_meV_per_atom": 17, "magnetic_order": "none"}, "notes_on_the_results": {"notes": ["Without the coupling, neither edge is a threefold level that lies clear of the other bands, so no split-off energy is given."]}, "run_times": {"this_property": ["r²SCAN+SOC single point with band energies (12 atoms, 36 k-points, with a search for the band edges over many further k-points): 3.6 min on 16 vCPUs (Intel Xeon)."]}}